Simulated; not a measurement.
{"formula": "SnS2", "space_group": "P-3m1", "property": "the electronic and static permittivities, Born charges and optical vibrations at Γ", "method": {"name": "the dielectric response, starting from the crystal as relaxed in PBE+D3", "program": "our DFT code", "run_in": "PBE+D3", "as_run": ["Our DFT code calculated the response to a field and the vibrations at Γ by perturbation theory in PBE+D3, for the relaxed crystal. The k-mesh may be coarse for the vibrations. It wasn't refined further, since a small error in their forces would change the static permittivity by under 4%."], "by_quantity": ["birefringence: PBE+D3, of the electrons alone, at long wavelengths; in size", "refractive index: PBE+D3, of the electrons alone, at long wavelengths"], "in_general": "Perturbation theory gives the electronic permittivity and, except in most magnets, the Born charges. Where it can't take the ground state's functional, another stands in. Harmonic vibrations give the ions' part. Against measurements, r²SCAN's electronic permittivity was typically 5% off (HSE06's 2%), at worst 31% high or 66% low, and the top frequency 3%. Across 120 crystals, r²SCAN's static permittivity was typically 4% off below 20, and 21% above. Our DFT code gives the electrons' response and force constants. A repeat uses VASP. Our own scripts take slopes where runs give only forces or Berry phases, impose symmetry and sum rules, find the modes, and apply Gonze and Lee's formulas."}, "caution": "Some of these results are doubtful; see the notes after them.", "values": {"electronic_permittivity": 8.12, "static_permittivity": 15.4, "refractive_index": 2.85, "birefringence": 0.36, "lowest_optical_vibration_at_Γ_in_cm⁻¹": 201, "highest_vibration_at_Γ_without_the_longitudinal_shift_in_cm⁻¹": 333, "highest_vibration_at_Γ_with_the_longitudinal_shift_in_cm⁻¹": 348}, "structure": {"cell": {"a": 3.669, "c": 5.806}, "sites": [["Sn", "1a", 0, 0, 0], ["S", "2d", "1/3", "2/3", 0.2546]], "relaxed_in": "PBE+D3", "starting_structure": "a measured one from the Crystallography Open Database"}, "notes_on_the_results": {"notes": ["Our DFT code calculated the response to a field and the vibrations at Γ by perturbation theory in PBE+D3, for the relaxed crystal. The k-mesh may be coarse for the vibrations. It wasn't refined further, since a small error in their forces would change the static permittivity by under 4%.", "Electronic permittivity ε∞, with the ions held: 8.79 in the plane of a and b and 6.79 along c, with a mean of 8.12. Well below the gap and above the vibrations, the mean gives a refractive index of 2.850, and the birefringence is 0.360, with the lower index for a field along c.", "Born charges in e, as means over directions: Sn +3.95 (principal values +1.95, +4.95 and +4.95), S −1.98 (principal values −2.47, −2.47 and −0.98).", "Static permittivity, with the ions free and the cell held: 19.4 in the plane of a and b and 7.39 along c, with a mean of 15.4. Of the 7.24 that the ions add to the mean, 7.04 comes from the vibration at 201 cm⁻¹ (kinetic energy 65% S and 35% Sn). The polar vibrations' mean frequency, weighted by what each adds and taken over inverse squares, is 203 cm⁻¹.", "Optical vibrations at Γ, without the longitudinal shift, in cm⁻¹: 201* (×2), 207 (×2), 307, 333*. Those marked * are infrared-active. The lowest one's kinetic energy is 65% S and 35% Sn, and the highest one's 65% S and 35% Sn. With the field that a long polar wave brings, the highest frequency in any direction is 348 cm⁻¹."]}, "run_times": {"this_calculation": ["Our DFT code, PBE+D3 DFPT Γ-point phonons, permittivity and Born charges with their ground state (3 atoms, 288 k-points, 1,120-point non-uniform k-mesh for the field's response in a reduced basis): 55 s on 4 vCPUs (Intel Xeon)."]}}